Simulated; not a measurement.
{"material": "Ta2N", "space_group": "P-31m (162)", "method": "Plane-wave PAW DFT in our DFT code, on a perfect, fully ordered crystal, which may really be disordered, or stable only at another pressure or temperature. The main method, r²SCAN, relaxed it at 0 K within its space group, and searched its primitive cell for a lower electronic or magnetic state. Its Fermi surface is in r²SCAN, PBEsol, LAK (the meta-GGA of Lebeda, Aschebrock and Kümmel), HSE06 and r²SCAN with spin–orbit coupling, all from that structure and any moments, with no further search. Spin–orbit coupling is left out unless it's named. The interpolated bands were cut into sheets at a row of energies, for a thermal mean at 295 K, and Chambers's formula was summed over the electrons' semiclassical orbits on them, without magnetic breakdown. Except in any section on phonons, the scattering isn't calculated. Every state is assumed to have either the same mean free path λ or the same relaxation time, whose size then cancels from the weak-field Hall coefficient.", "definitions": "The Hall tensor R is that of E = (R B) × J, and is negative for electrons. Its mean is a third of its trace. The Hall density is 1/|eR|, from that mean, and counts the carriers only for a single round pocket. ρλ is the resistivity times an equal path, and its mean is that of the mean conductivity. The Hall mobility is the size of the mean R over the mean resistivity, so in an anisotropic metal it mixes directions. It's left out where the anisotropy is extreme, or puts it above the mobility for every choice of axes. The ballistic conductance is per area of the named plane. x lies along a, y in the plane of a and b, and z at right angles to both.", "tests": "Our tests, as shares of a Hall tensor's largest component (or of 0.5e-10 m³/C, if that is more), for assumed scattering: in the main method, finer meshes and sheets moved about 4,000 metals' tensors at 0 K by a median 0.3%, about one in 100 by over 10%, and the worst by 56%. Our own sum over the triangles stands in for the orbits where the usual sheets failed, where ρλ differs over tenfold between directions, or where the tensors at 0 and 295 K lie very far apart. In PBEsol, VASP with BoltzTraP2 repeated 131 cells of up to 8 atoms within a median 2.5% for equal paths and 5% for equal times, though a tenth were over about 20% off, and the worst 73%. The finer settings moved the mean transverse magnetoresistance at 100 T nm by a median 0.3% of itself and up to 20%, where it's over 0.001%. HSE06's k-mesh is twice as coarse as the others', and neither it nor the phonons' meshes were tested.", "lab_check": "Our Hall coefficients missed their lab check, which was fixed beforehand for equal paths. In 15 nonmagnetic compounds at room temperature, two of them silicides and none an aluminide, the main method's differed from the measured ones by a median 59%, with one sign wrong, and 5 of 14 elements' signs were wrong too. For equal times the compounds' differed by 57%, with no sign wrong. With the phonons' own scattering they differed by 39%, with no sign wrong, in the 14 that gave a value. Most of the measurements are of films or were read off figures, and three doubtful ones were left out. Other studies of three of our worst misses, which we looked for only afterwards, differ from those used by up to tenfold and lie nearer to ours, so these figures may overstate our errors up to twofold.", "series": ["The N–Ta system: Hall coefficients"], "doubts": ["Some of these results are doubtful; see the notes after them."], "with_the_phonons'_scattering": "Its phonons weren't calculated, so its stability is unchecked too.", "Hall_coefficient_at_295_K_for_assumed_scattering_1e-10_m3_C": {"r²SCAN": {"equal_mean_free_paths": {"field along a": -0.465, "field along c": 0.719, "mean": -0.07}, "equal_relaxation_times": {"field along a": -1.98, "field along c": 1.36, "mean": -0.862}}, "PBEsol": {"equal_mean_free_paths": {"field along a": -0.697, "field along c": 0.308, "mean": -0.362}, "equal_relaxation_times": {"field along a": -1.95, "field along c": 0.73, "mean": -1.05}}, "LAK": {"equal_mean_free_paths": {"field along a": -0.381, "field along c": 1.0, "mean": 0.08}, "equal_relaxation_times": {"field along a": -2.17, "field along c": 1.19, "mean": -1.05}}, "HSE06": {"equal_mean_free_paths": {"field along a": -0.226, "field along c": 0.926, "mean": 0.158}, "equal_relaxation_times": {"field along a": -2.03, "field along c": 1.11, "mean": -0.981}}, "r²SCAN with spin–orbit coupling": {"equal_mean_free_paths": {"field along a": -0.654, "field along c": -0.058, "mean": -0.456}, "equal_relaxation_times": {"field along a": -0.756, "field along c": 1.84, "mean": 0.111}}}, "its_mean_for_equal_paths": {"sign": "The methods disagree on its sign.", "range_across_methods_1e-10_m3_C": 0.614, "as_percent_of_their_mean_size": 270.0, "equal_times_give_the_opposite_sign_in": ["LAK", "HSE06", "r²SCAN with spin–orbit coupling"]}, "from_that_mean": {"PBEsol": {"sign": "as of electrons", "Hall_density_1e22_per_cm3": 17.2, "Hall_density_per_atom": 2.29, "Hall_mobility_for_each_nm_of_path_cm2_V_s": 0.225}}, "by_band_in_r²SCAN_for_equal_paths": {"about": "The bands near the Fermi level, upwards in energy, but for those with next to no part. Two that a screw axis sticks together on a face of the zone count as one.", "bands": [{"percent_of_the_conductivity": 34.2, "part_of_the_mean_Hall_coefficient_1e-10_m3_C": 1.31}, {"percent_of_the_conductivity": 42.5, "part_of_the_mean_Hall_coefficient_1e-10_m3_C": 0.879}, {"percent_of_the_conductivity": 23.1, "part_of_the_mean_Hall_coefficient_1e-10_m3_C": -2.1}, {"percent_of_the_conductivity": 0.1, "part_of_the_mean_Hall_coefficient_1e-10_m3_C": -0.165}]}, "magnetoresistance": {"about": "The rise of the resistivity in a field, in % and to no finer than 0.001, for equal paths. It depends only on the field times the path. A mean is over fields and currents along x, y and z. These values have no lab check.", "transverse_mean": {"r²SCAN": {"100 T nm": 0.41, "1000 T nm": 22.0}, "PBEsol": {"100 T nm": 0.47, "1000 T nm": 23.0}, "LAK": {"100 T nm": 0.36, "1000 T nm": 21.0}, "HSE06": {"100 T nm": 0.35, "1000 T nm": 21.0}, "r²SCAN with spin–orbit coupling": {"100 T nm": 0.38, "1000 T nm": 23.0}}, "longitudinal_mean": {"r²SCAN": {"100 T nm": 0.18, "1000 T nm": 10.0}, "PBEsol": {"100 T nm": 0.18, "1000 T nm": 9.5}, "LAK": {"100 T nm": 0.18, "1000 T nm": 11.0}, "HSE06": {"100 T nm": 0.18, "1000 T nm": 10.0}, "r²SCAN with spin–orbit coupling": {"100 T nm": 0.17, "1000 T nm": 9.6}}, "in_r²SCAN_at_100_T_nm": {"field along x": {"current along x": 0.25, "current along y": 0.59, "current along z": 0.36}, "field along y": {"current along x": 0.58, "current along y": 0.25, "current along z": 0.36}, "field along z": {"current along x": 0.3, "current along y": 0.3, "current along z": 0.048}}}, "Fermi_surface": {"r²SCAN": {"rho_lambda_1e-16_ohm_m2": {"along a": 24.0, "along c": 10.3, "mean": 16.7}, "mean_speed_1e5_m_s": 5.47, "ballistic_conductance_1e15_S_m2": {"(0001)": 0.624, "(10-10)": 0.349, "(11-20)": 0.357, "(10-11)": 0.484}}, "PBEsol": {"rho_lambda_1e-16_ohm_m2": {"along a": 22.3, "along c": 10.4, "mean": 16.1}, "mean_speed_1e5_m_s": 5.21, "ballistic_conductance_1e15_S_m2": {"(0001)": 0.63, "(10-10)": 0.368, "(11-20)": 0.378, "(10-11)": 0.498}}, "LAK": {"rho_lambda_1e-16_ohm_m2": {"along a": 25.7, "along c": 10.1, "mean": 17.0}, "mean_speed_1e5_m_s": 5.63, "ballistic_conductance_1e15_S_m2": {"(0001)": 0.628, "(10-10)": 0.334, "(11-20)": 0.342, "(10-11)": 0.479}}, "HSE06": {"rho_lambda_1e-16_ohm_m2": {"along a": 25.6, "along c": 10.5, "mean": 17.3}, "mean_speed_1e5_m_s": 6.42, "ballistic_conductance_1e15_S_m2": {"(0001)": 0.61, "(10-10)": 0.332, "(11-20)": 0.34, "(10-11)": 0.468}}, "r²SCAN with spin–orbit coupling": {"rho_lambda_1e-16_ohm_m2": {"along a": 23.6, "along c": 10.3, "mean": 16.5}, "mean_speed_1e5_m_s": 5.11, "ballistic_conductance_1e15_S_m2": {"(0001)": 0.625, "(10-10)": 0.351, "(11-20)": 0.363, "(10-11)": 0.487}}}, "at_0_K": {"Hall_coefficient_1e-10_m3_C": {"r²SCAN": {"equal_mean_free_paths": {"field along a": -0.476, "field along c": 0.672, "mean": -0.093}, "equal_relaxation_times": {"field along a": -1.98, "field along c": 1.48, "mean": -0.827}}}, "largest_change_of_a_component_with_finer_meshes_and_sheets_in_r²SCAN": {"equal_mean_free_paths": {"1e-10_m3_C": 0.002, "percent_of_the_largest_component": 0.3}, "equal_relaxation_times": {"1e-10_m3_C": 0.003, "percent_of_the_largest_component": 0.1}}}, "copper_calculated_likewise": {"Hall_coefficient_at_295_K_1e-10_m3_C": {"with_the_phonons'_scattering": {"r²SCAN": -0.399, "PBEsol": -0.389, "RPBE": -0.477}, "equal_mean_free_paths": {"r²SCAN": -0.357, "PBEsol": -0.358, "LAK": -0.35, "HSE06": -0.375}, "equal_relaxation_times": {"r²SCAN": -0.452, "PBEsol": -0.453, "LAK": -0.444, "HSE06": -0.472}}, "transverse_magnetoresistance_at_100_T_nm_percent": {"r²SCAN": 0.027, "PBEsol": 0.027, "LAK": 0.027, "HSE06": 0.028}}, "structure_in_r²SCAN": {"conventional_cell": {"lengths_A": [5.2905, 5.2905, 4.9312], "angles_deg": [90.0, 90.0, 120.0]}, "primitive_vectors_A": [[5.2905, 0.0, 0.0], [-2.6453, 4.5817, 0.0], [0.0, 0.0, 4.9312]], "fractional_sites": [["Ta", 0.3332, 0.0, 0.2467], ["Ta", 0.0, 0.3332, 0.2467], ["Ta", 0.6668, 0.6668, 0.2467], ["Ta", 0.0, 0.6668, 0.7533], ["Ta", 0.6668, 0.0, 0.7533], ["Ta", 0.3332, 0.3332, 0.7533], ["N", 0.0, 0.0, 0.0], ["N", 0.3333, 0.6667, 0.5], ["N", 0.6667, 0.3333, 0.5]]}, "notes_on_the_results": {"doubts": ["In HSE06 the program warned of a possible lower state, with a gap or unpaired spins, though true metals can get that warning too. None was searched for.", "In r²SCAN its bands' parts of the mean Hall coefficient for equal paths nearly cancel, so unequal scattering could change even its sign.", "In r²SCAN its ρλ differs 2.3-fold between directions, so a polycrystal's Hall coefficient can lie far from this mean."]}, "run_times": ["r²SCAN relaxation of the crystal, with a search for lower electronic states, in our DFT code (9 atoms): 197 s on 32 vCPUs (Intel Xeon).", "r²SCAN Fermi sheets at 295 K, with their orbits in a magnetic field, in our DFT code (9 atoms): 128 s on 16 vCPUs (Intel Xeon).", "r²SCAN Fermi sheets at 0 K, with their orbits in a magnetic field, in our DFT code, 2 runs (9 atoms): 23 to 112 s each on 16 vCPUs (AMD EPYC, Intel Xeon).", "PBEsol Fermi sheets at 295 K, with their orbits in a magnetic field, in our DFT code (9 atoms): 64 s on 16 vCPUs (AMD EPYC).", "LAK Fermi sheets at 295 K, with their orbits in a magnetic field, in our DFT code (9 atoms): 62 s on 16 vCPUs (AMD EPYC).", "HSE06 Fermi sheets at 295 K, with their orbits in a magnetic field, in our DFT code (9 atoms): 438 s on 16 vCPUs (Intel Xeon).", "r²SCAN with spin–orbit coupling Fermi sheets at 295 K, with their orbits in a magnetic field, in our DFT code (9 atoms): 212 s on 16 vCPUs (AMD EPYC 9755)."]}